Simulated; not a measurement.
{"formula": "FeOSe", "space_group": "P2_1/c", "property": "infrared spectrum", "method": {"name": "r²SCAN+U (U = 2.5 eV on Fe), from the harmonic vibrations at Γ and the Born charges, with those charges from Berry phases, and with the electronic permittivity in HSE06", "program": "dft", "known_error": "In our tests of r²SCAN on 200 measured infrared and Raman lines of 41 crystals, half of the frequencies were within 1.6% and nine in ten within 7%, soft ones worst, but no intensity was compared with a measurement; none of those tests was on a magnet or was in r²SCAN+U."}, "notes": ["By symmetry, the optical modes are 9Ag + 9Bg, seen in Raman spectra alone; and 8Au + 7Bu, seen in infrared spectra alone.", "Only a few kinds of bond are examined in naming a mode's motion, so it may also stretch others.", "The lines are at their harmonic, transverse frequencies. Stability away from Γ wasn't calculated. Intensities are areas, averaged over directions and for a mole of the formula as it's written. A relative one has the largest as 100, and is null where symmetry forbids the line. Brackets give the direction of the field that is absorbed. Only the main shares of the kinetic energy are given.", "The remaining notes are on the crystal's structure and ground state.", "r²SCAN can choose the wrong magnetic order, or give one to a crystal that really has none."], "caution": "Some of these results are doubtful; see the notes after them.", "structure": {"cell": {"a": 5.741, "b": 5.471, "c": 5.617, "beta": 104.6}, "sites": [["Fe", "4e", 0.206, 0.0194, 0.2331], ["O", "4e", 0.1501, 0.1094, 0.8492], ["Se", "4e", 0.3221, 0.5995, 0.1756]], "relaxed_in": "r²SCAN", "starting_structure": "a calculated one from the Alexandria database"}, "values": {"infrared_active_lines": 15, "strongest_line_cm-1": 513, "its_intensity_km_per_mol": 335, "total_intensity_km_per_mol": 1306, "highest_polar_longitudinal_frequency_cm-1": 564, "lines": [{"frequency_cm-1": 67, "symmetry": "Bg", "relative_intensity": null, "raman_active": true, "kinetic_energy": "Fe 49%, Se 46%"}, {"frequency_cm-1": 75, "symmetry": "Au (∥ b)", "relative_intensity": 0, "raman_active": false, "kinetic_energy": "Se 59%, Fe 36%"}, {"frequency_cm-1": 85, "symmetry": "Ag", "relative_intensity": null, "raman_active": true, "kinetic_energy": "Se 51%, Fe 44%"}, {"frequency_cm-1": 97, "symmetry": "Bg", "relative_intensity": null, "raman_active": true, "kinetic_energy": "Se 51%, Fe 47%"}, {"frequency_cm-1": 113, "symmetry": "Ag", "relative_intensity": null, "raman_active": true, "kinetic_energy": "Se 51%, Fe 47%"}, {"frequency_cm-1": 113, "symmetry": "Au (∥ b)", "relative_intensity": 3, "raman_active": false, "kinetic_energy": "Fe 47%, Se 38%"}, {"frequency_cm-1": 126, "symmetry": "Bu (⊥ b)", "relative_intensity": 5, "raman_active": false, "kinetic_energy": "Fe 82%, Se 16%"}, {"frequency_cm-1": 135, "symmetry": "Ag", "relative_intensity": null, "raman_active": true, "kinetic_energy": "Fe 61%, Se 37%"}, {"frequency_cm-1": 149, "symmetry": "Bg", "relative_intensity": null, "raman_active": true, "kinetic_energy": "Se 57%, Fe 39%"}, {"frequency_cm-1": 151, "symmetry": "Bg", "relative_intensity": null, "raman_active": true, "kinetic_energy": "Se 53%, Fe 45%"}, {"frequency_cm-1": 159, "symmetry": "Bu (⊥ b)", "relative_intensity": 16, "raman_active": false, "kinetic_energy": "Se 68%, Fe 29%"}, {"frequency_cm-1": 159, "symmetry": "Ag", "relative_intensity": null, "raman_active": true, "kinetic_energy": "Se 51%, Fe 42%"}, {"frequency_cm-1": 163, "symmetry": "Au (∥ b)", "relative_intensity": 26, "raman_active": false, "kinetic_energy": "Fe 61%, Se 35%"}, {"frequency_cm-1": 168, "symmetry": "Ag", "relative_intensity": null, "raman_active": true, "kinetic_energy": "Se 70%, Fe 28%"}, {"frequency_cm-1": 179, "symmetry": "Bu (⊥ b)", "relative_intensity": 14, "raman_active": false, "kinetic_energy": "Se 56%, Fe 43%"}, {"frequency_cm-1": 183, "symmetry": "Au (∥ b)", "relative_intensity": 12, "raman_active": false, "kinetic_energy": "Fe 54%, Se 43%"}, {"frequency_cm-1": 196, "symmetry": "Bg", "relative_intensity": null, "raman_active": true, "kinetic_energy": "Se 48%, Fe 45%"}, {"frequency_cm-1": 210, "symmetry": "Au (∥ b)", "relative_intensity": 0, "raman_active": false, "kinetic_energy": "Se 49%, Fe 46%"}, {"frequency_cm-1": 218, "symmetry": "Bu (⊥ b)", "relative_intensity": 11, "raman_active": false, "kinetic_energy": "Fe 55%, Se 39%"}, {"frequency_cm-1": 225, "symmetry": "Ag", "relative_intensity": null, "raman_active": true, "kinetic_energy": "Fe 70%, Se 25%"}, {"frequency_cm-1": 235, "symmetry": "Bg", "relative_intensity": null, "raman_active": true, "kinetic_energy": "Fe 63%, Se 31%"}, {"frequency_cm-1": 247, "symmetry": "Au (∥ b)", "relative_intensity": 18, "raman_active": false, "kinetic_energy": "O 79%"}, {"frequency_cm-1": 281, "symmetry": "Bu (⊥ b)", "relative_intensity": 51, "raman_active": false, "kinetic_energy": "O 91%"}, {"frequency_cm-1": 302, "symmetry": "Ag", "relative_intensity": null, "raman_active": true, "kinetic_energy": "O 96%"}, {"frequency_cm-1": 307, "symmetry": "Bg", "relative_intensity": null, "raman_active": true, "kinetic_energy": "O 91%"}, {"frequency_cm-1": 329, "symmetry": "Au (∥ b)", "relative_intensity": 0, "raman_active": false, "kinetic_energy": "O 94%"}, {"frequency_cm-1": 335, "symmetry": "Ag", "relative_intensity": null, "raman_active": true, "kinetic_energy": "O 93%"}, {"frequency_cm-1": 343, "symmetry": "Bu (⊥ b)", "relative_intensity": 87, "raman_active": false, "kinetic_energy": "O 89%"}, {"frequency_cm-1": 359, "symmetry": "Bg", "relative_intensity": null, "raman_active": true, "kinetic_energy": "O 94%"}, {"frequency_cm-1": 513, "symmetry": "Au (∥ b)", "relative_intensity": 47, "raman_active": false, "kinetic_energy": "O 87%", "motion": "stretches Se–O"}, {"frequency_cm-1": 513, "symmetry": "Bu (⊥ b)", "relative_intensity": 100, "raman_active": false, "kinetic_energy": "O 86%", "motion": "stretches Se–O"}, {"frequency_cm-1": 528, "symmetry": "Bg", "relative_intensity": null, "raman_active": true, "kinetic_energy": "O 88%", "motion": "stretches Se–O"}, {"frequency_cm-1": 542, "symmetry": "Ag", "relative_intensity": null, "raman_active": true, "kinetic_energy": "O 88%", "motion": "stretches Se–O"}]}, "ground_state": {"method": "r²SCAN", "program": "dft", "energy_above_hull_meV_per_atom": 460, "magnetic_order": "antiferromagnetic"}, "notes_on_the_results": {"notes": ["In r²SCAN the gap is under 0.3 eV, so the crystal was relaxed again in r²SCAN+U, with a U of 2.5 eV on Fe. These results are for that crystal, and the structure that is given is the one from which it began. The new cell is 6.2% larger, and its gap on the k-mesh is 0.79 eV. In our tests HSE06's electronic permittivity was 5% below the measured one in MnO, and 7 to 25% below PBEsol+U's in four oxides.", "The second strongest line, at 343 cm⁻¹, is 87% as strong as the strongest, so a small error could make them change places.", "The Born charges, as means over directions and each element's atoms, are 2.42 for Fe, −2.22 for O and −0.20 for Se. A line's dipole needn't follow from the mean Born charges, since their principal values run from −2.95 to −1.76 for O and from −1.01 to 1.16 for Se.", "The remaining notes are on the crystal's structure and ground state.", "Without a U, the gap in r²SCAN of a compound with moments on an open d shell can be several times too narrow."]}, "run_times": {"this_property": ["r²SCAN+U single point, 4 runs (12 atoms, spin-polarised): from 10 s (36 k-points, light settings) to 31 s (60 k-points) on 4 vCPUs (AMD EPYC), summing to 81 s.", "r²SCAN+U single point, 2 runs (12 atoms, spin-polarised): 30 s (200 k-points) and 40 s (256 k-points) on 16 vCPUs (AMD EPYC).", "r²SCAN+U search for the lowest filling of the orbitals, 2 runs (12 atoms, spin-polarised, light settings): 35 s (18 k-points) and 50 s (20 k-points) on 4 vCPUs (AMD EPYC).", "r²SCAN+U relaxation (12 atoms, 120 k-points, spin-polarised, 11 steps): 45 s on 16 vCPUs (AMD EPYC).", "r²SCAN+U single point with band energies, 3 runs (12 atoms, 200 k-points, spin-polarised): from 19 s (bands at 45 k-points) to 38 s (bands at 366 k-points) on 16 vCPUs (AMD EPYC), summing to 83 s.", "r²SCAN+U finite-difference Γ-point phonons with their ground state (12 atoms, 126 k-points, spin-polarised): 15 min on 16 vCPUs (AMD EPYC).", "r²SCAN+U single point with Berry-phase polarisation, 19 runs (12 atoms, 7×7×7 k-mesh, spin-polarised): 54 s to 2.9 min each on 16 vCPUs, summing to 28 min.", "HSE06 single point (12 atoms, 40 k-points, spin-polarised): 3.6 min on 16 vCPUs (AMD EPYC).", "HSE06 DFPT permittivity and Born charges with their ground state (12 atoms, 40 k-points, further k-points of its own for the field's response, spin-polarised): 8.3 min on 32 vCPUs (AMD EPYC).", "Together these used 18 vCPU-hours."]}}